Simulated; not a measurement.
{"formula": "AcPt2Si2", "space_group": "P4/nmm", "property": "electric field gradients and quadrupole couplings", "method": {"name": "r²SCAN", "program": "dft", "known_error": "In our tests on 74 crystals, 83 quadrupole couplings of various elements lay typically 10% from the measured ones, and within 25% four times in five, though small ones can be far off."}, "notes": ["Spin–orbit coupling is left out, which can move the gradients at and beside Pt. In our tests it moved some heavy elements' by next to nothing, and Bi's in Bi₂Se₃ by over half."], "caution": "Some of these results are doubtful; see the notes after them.", "structure": {"origin_choice": 2, "cell": {"a": 4.38, "c": 10.011}, "sites": [["Ac", "2c", 0.25, 0.25, 0.2555], ["Pt", "2a", 0.75, 0.25, 0], ["Pt", "2c", 0.25, 0.25, 0.6174], ["Si", "2b", 0.75, 0.25, 0.5], ["Si", "2c", 0.25, 0.25, 0.8755]], "relaxed_in": "r²SCAN", "starting_structure": "a calculated one from the Alexandria database"}, "values": {"sites": null}, "ground_state": {"method": "r²SCAN", "program": "dft", "energy_above_hull_meV_per_atom": 0, "magnetic_order": "none"}, "notes_on_the_results": {"notes": ["The gradients are for atoms at rest. Vzz is the tensor's principal value of largest size, in 10²¹ V/m², and η its asymmetry. A site's number counts its element's sites in the structure's order. None is given as a value, since a gradient at Pt didn't settle.", "The gradient at Pt1 didn't settle, since its Vzz of about +0.80 changes by 0.21 on a coarser mesh of k-points.", "At Pt2, Vzz = +3.21 along c (towards a neighbouring Si) and η = 0. A coarser mesh of k-points changes it by 6%.", "By Löwdin's projections, Pt2's d orbitals hold 8.87 electrons, and dxy + dx²−y² − (dxz + dyz)/2 − dz² is −0.09, with z along the axis of Vzz. These counts move charge from anions to cations, so they compare only between sites with like neighbours, and to about 0.03 electron. A positive imbalance makes Vzz more positive, but uneven p orbitals, which aren't counted, often outweigh it.", "Vzz at other sites: Ac +6.93, Si1 −3.14, Si2 +0.30.", "At another element's site that isn't called unsure, a coarser mesh of k-points may change the gradient by up to a quarter, or by 0.04 × 10²¹ V/m² where it is small."]}, "run_times": {"this_property": ["r²SCAN single point with electric field gradients (10 atoms, 2,028 k-points, 800 eV cutoff): 50 s on 16 vCPUs (Intel Xeon).", "r²SCAN single point with electric field gradients (10 atoms, 968 k-points, 800 eV cutoff): 68 s on 4 vCPUs (Intel Xeon).", "r²SCAN single point (10 atoms, 486 k-points): 36 s on 4 vCPUs (Intel Xeon).", "Together these used 20 vCPU-minutes."]}}